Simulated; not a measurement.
{"formula": "ScZnSn2", "space_group": "P4/mmm", "property": "optical response and colour of a metal", "method": {"name": "r²SCAN", "program": "dft", "known_error": "In our tests on 21 metals, its reflectance near 633 nm missed the measured one by 4 percentage points in the median, but by 19 to 28 in copper, TiN and AuAl₂, and in an earlier test by 38 in VN."}, "notes": ["The spectrum is that of independent particles, without local fields or spin–orbit coupling. The free electrons' damping isn't calculated, but taken as 0.1 eV. The transitions between bands are smeared by 0.1 eV, and their lifetimes, which would smooth peaks and dips, are left out.", "A reflectance is a flat surface's at normal incidence, and the colour is that of its mirror reflection in daylight. They and ε are means over polarisations. The film is free-standing and has that mean ε, and the sunlight is AM1.5G. The sphere is far smaller than the wavelength, and a value for a range is a mean over photon energy.", "The lowest plasmon is taken as the first energy at which ε₁ rises through zero with an ε₂ under 2, or under 5 if that zero is sharp. The strongest peak of energy loss can lie far higher. Over 8 eV ε₁ often grazes zero, so the plasmon can be many eV wide, and another zero could have counted. Its energy hasn't been tested against measurement.", "The remaining notes are on the crystal's structure and ground state.", "r²SCAN puts grey tin, the reference for Sn, about 0.1 eV per atom too far below white tin, the metal (against the real difference in Mehl et al., arXiv:2010.07168). So a metal's formation energy can be about 0.1 eV too high for each Sn atom, as our fit to measured intermetallics also finds, with a wide scatter. That changes its energy above the hull only where elemental Sn is a competing phase."], "values": {"unscreened_plasma_energy_of_free_electrons_eV": 6.81, "least_unscreened_plasma_energy_over_polarisations_eV": 6.1, "polarisation_of_plasmon_and_onset": "across c", "lowest_plasmon_eV": 13.96, "interband_onset_eV": null, "reflectance_percent": {"450 nm": 61, "550 nm": 65, "633 nm": 69, "650 nm": 69}, "permittivity_at_633_nm": {"ε1": -13, "ε2": 23}, "interband_ε2": {"0.5 eV": 95, "0.75 eV": 66, "1 eV": 39, "1.25 eV": 29, "1.5 eV": 27, "2 eV": 21, "3 eV": 15, "5 eV": 7.3}, "plasmonic_quality_−ε1/ε2_at_633_nm": 0.57, "colour_CIELAB": {"L*": 85, "a*": 0, "b*": 4, "C*": 4}, "sunlight_absorbed_by_an_opaque_piece_percent": 28, "daylight_through_a_10_nm_film_percent": 20, "width_of_hyperbolic_range_eV": 0.0, "absorption_of_a_small_sphere_in_water_um2_per_um3": {"400 to 700 nm": 14, "700 to 1350 nm": 3.3}, "mean_interband_ε2_from_800_to_2500_nm": 48}, "structure": {"cell": {"a": 4.51, "c": 4.168}, "sites": [["Sc", "1a", 0, 0, 0], ["Zn", "1c", 0.5, 0.5, 0], ["Sn", "2e", 0, 0.5, 0.5]], "relaxed_in": "r²SCAN", "starting_structure": "a calculated one from the Alexandria database"}, "ground_state": {"method": "r²SCAN", "program": "dft", "energy_above_hull_meV_per_atom": 94, "magnetic_order": "none"}, "notes_on_the_results": {"notes": ["The free electrons' plasma energy is 6.81 eV (7.1 across c and 6.1 along c). The plasmon is given for light polarised across c, where the crystal conducts best. With the transitions between bands, the lowest plasmon lies at 13.96 eV, where that polarisation's ε₁ rises through zero and ε₂, with the free electrons' part, is 0.29.", "For light polarised across c, the ε₂ of the transitions between bands is already over 1 at 0.3 eV, the lowest energy that is looked at, so no onset is given. A clear window, in which it stays under 1 just above the plasmon, is looked for only where the plasmon lies under 5 eV.", "At 633 nm, depending on the polarisation, it reflects 71% across c and 63% along c, a contrast of 9 points by the unrounded values.", "The absorption of a small sphere of it in water has no strong, clear peak between 0.5 and 5 eV, but rises to 59 μm² per μm³ by 5 eV. The sphere's plasmon needs ε₁ near −3.5 and a small ε₂.", "The remaining notes are on the crystal's structure and ground state.", "Another structure of this formula, one built by analogy in space group P4/nmm, lies 67 meV per atom below the crystal."]}, "run_times": {"this_property": ["r²SCAN single point with independent-particle optics (4 atoms, 686 k-points, 56 bands, k·p interpolation between the k-points): 41 s on 4 vCPUs (AMD EPYC)."]}}